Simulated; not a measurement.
{"formula": "Sr2SnSe5", "space_group": "P2_12_12", "property": "relaxed structure and ground state", "method": {"name": "vdW-DF-cx", "program": "VASP 6.6.1", "in_general": "The crystal is relaxed with density functional theory in VASP, a plane-wave PAW code, using vdW-DF-cx, a nonlocal van der Waals functional, with spin. DFT starts from a learned potential's guess (PET-MAD or PET-OMat) where that lies near the starting structure, and from the starting structure too where the guess goes far. A few collinear magnetic orders are tried wherever a moment survives, and the relaxation keeps the starting symmetry unless such an order lowers it. All this is at 0 K, for perfectly ordered crystals, without zero-point energy, spin–orbit coupling or a Hubbard U. VASP gives the energies, forces and stresses, and our own optimiser moves the atoms and the cell, with the stress corrected for the finite cutoff."}, "structure": {"cell": {"a": 12.082, "b": 16.416, "c": 8.531}, "sites": [["Sr", "4c", 0.1168, 0.1782, 0.256], ["Sr", "4c", 0.1185, 0.1788, 0.7589], ["Sr", "4c", 0.2478, 0.4299, 0.242], ["Sr", "4c", 0.2484, 0.4299, 0.7379], ["Sn", "4c", 0.0531, 0.6066, 0.5011], ["Sn", "4c", 0.0878, 0.6707, 0.9849], ["Se", "2a", 0, 0, 0.336], ["Se", "2a", 0, 0, 0.8337], ["Se", "2b", 0, 0.5, 0.2694], ["Se", "2b", 0, 0.5, 0.7272], ["Se", "4c", 0.0572, 0.8889, 0.5136], ["Se", "4c", 0.0614, 0.8896, 0.0146], ["Se", "4c", 0.1251, 0.3246, 0.9945], ["Se", "4c", 0.1351, 0.3176, 0.495], ["Se", "4c", 0.127, 0.7385, 0.7146], ["Se", "4c", 0.1294, 0.7487, 0.2377], ["Se", "4c", 0.2394, 0.0717, 0.5142], ["Se", "4c", 0.2489, 0.5692, 0.9869]], "relaxed_in": "vdW-DF-cx", "starting_structure": "a measured one from the Crystallography Open Database", "before_relaxation": {"space_group": "P2_12_12", "cell": {"a": 12.057, "b": 16.583, "c": 8.639}, "sites": [["Sr", "4c", 0.1148, 0.1787, 0.2545], ["Sr", "4c", 0.1172, 0.1793, 0.7584], ["Sr", "4c", 0.2457, 0.4294, 0.2415], ["Sr", "4c", 0.247, 0.4291, 0.7404], ["Sn", "4c", 0.053, 0.6034, 0.5], ["Sn", "4c", 0.0927, 0.674, 0.9855], ["Se", "2a", 0, 0, 0.3489], ["Se", "2a", 0, 0, 0.8433], ["Se", "2b", 0, 0.5, 0.273], ["Se", "2b", 0, 0.5, 0.7204], ["Se", "4c", 0.0579, 0.8914, 0.5117], ["Se", "4c", 0.061, 0.8933, 0.0115], ["Se", "4c", 0.1179, 0.3254, 0.9945], ["Se", "4c", 0.1279, 0.3186, 0.495], ["Se", "4c", 0.1309, 0.7389, 0.723], ["Se", "4c", 0.1333, 0.7482, 0.2344], ["Se", "4c", 0.2424, 0.0731, 0.5132], ["Se", "4c", 0.2454, 0.5698, 0.9876]]}}, "values": {"volume_Å3_per_atom": 26.44, "density_g_per_cm3": 5.41, "formation_energy_eV_per_atom": -1.234, "band_gap_eV": 0.81, "least_direct_gap_eV": 0.91, "magnetic_order": "none"}, "measured": ["Measured at an unlisted temperature: a = 12.057 Å, b = 16.583 Å and c = 8.639 Å (Assoud et al., Chemistry of Materials, 2004; COD 4000404). The relaxed volume is 2.0% smaller. In the measured cell, the relaxed fractional coordinates put every atom within 0.12 Å of its measured place. One Se atom's 2 nearest Se in the measured crystal lie at a mean of 2.40 Å, and in the relaxed one the same atoms lie at a mean of 2.49 Å. Either the calculation or the measurement may be at fault, since published coordinates are often much less sure than the cell."], "notes_on_the_results": {"notes": ["Relaxed Sr₂SnSe₅: space group P2_12_12, 64 atoms in the primitive cell, 26.44 Å³ per atom, 5.41 g/cm³", "Neighbours: Sr1, Sr2, Sr3 and Sr4 have 9 Se at 3.07 to 3.51 Å. Sn1 has 6 Se (5 at 2.58 to 2.97 and 1 at 3.37 Å). Sn2 has 4 Se (2 at 2.56, 1 at 2.58 and 1 at 2.60 Å) [SnSe₄, with angles of 98 to 141°]. Se1 and Se2 have 2 Se at 2.47 to 2.49 Å (104° apart) and 4 Sr at 3.31 to 3.33 Å. Se3 and Se4 have 2 Sn at 2.68 to 2.72 Å (87 to 88° apart) and 2 Sr at 3.22 Å. Se5 and Se6 have 2 Se (1 at 2.47 to 2.49 and 1 at 3.11 to 3.12 Å) and 4 Sr at 3.18 to 3.28 Å. Se7, Se8, Se11 and Se12 have 1 Sn at 2.56 to 2.59 Å and 4 Sr at 3.07 to 3.28 Å. Se9 has 2 Sn at 2.60 and 2.97 Å, 1 Se at 3.12 Å and 3 Sr (1 at 3.26, 1 at 3.28 and 1 at 3.51 Å). Se10 has 2 Sn at 2.56 and 3.37 Å, 1 Se at 3.11 Å and 3 Sr (1 at 3.21, 1 at 3.25 and 1 at 3.33 Å). The shortest Sn–Sn distance is 3.73 Å.", "Formation energy: −1.234 eV per atom, from fcc Sr (space group Fm-3m), white Sn (space group I4_1/amd; vdW-DF-cx puts this form 56 meV per atom lower than grey Sn) and trigonal Se (space group P3_121).", "Magnetism: no moments survive from a start with parallel spins.", "Band gap (vdW-DF-cx): 0.81 eV, indirect, from the zone-boundary point k = (0, 0, 0.5) to Γ. The least direct gap is 0.91 eV, at a point near k = (0, 0.17, 0). Here k is in the reciprocal axes of the conventional cell."]}, "run_times": {"this_calculation": ["The learned potential PET-MAD, first guess at the structure, which DFT may not use (64 atoms): 13 s on 4 vCPUs (AMD EPYC).", "VASP, vdW-DF-cx single point, 2 runs (64 atoms): 20 min (4 k-points, spin-polarised, light settings) and 21 min (12 k-points) on 32 vCPUs (Intel Xeon).", "The learned potential PET-OMat, finite-difference Hessian to precondition DFT's relaxation (64 atoms): 17 s on 4 vCPUs (Intel Xeon).", "VASP, vdW-DF-cx relaxation (64 atoms, 8 k-points, 5 steps): 62 min on 32 vCPUs (Intel Xeon).", "VASP, vdW-DF-cx single point with band energies (64 atoms, 12 k-points, bands at 71 k-points): 2.0 h on 32 vCPUs (Intel Xeon).", "Together these used 120 vCPU-hours."]}}